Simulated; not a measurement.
{"material": "amorphous Ge₂₂Sb₁₈Se₆₀", "family": "infrared chalcogenide glasses", "design": {"base": "Se", "second": "Sb", "second_percent": 18, "third": "Ge", "third_percent": 22, "fourth": null, "fourth_percent": 0}, "nominal_atomic_percent": {"Ge": 22.0, "Sb": 18.0, "Se": 60.0}, "method": "A learned potential (a NEP) cooled 6 melts of about 100 atoms (starting temperature 1200 K) at 0.7 K/ps, under 0.3 GPa, and another, PET-MAD, annealed them. r²SCAN+rVV10 then relaxed each glass's atoms and volume at 0 K. The melts were cooled under a load, which was chosen to bring six trial glasses near their measured densities. So fast a quench leaves more disorder than a real glass has, and the composition may really crystallise or unmix. VASP then calculated the cells in r²SCAN+rVV10 at one k-point, without spin. A cell counts as relaxed if no force is over 0.15 eV/Å. A learned potential proposes how the ions follow a strain or a field, and directions in which it slides are pinned. That can leave one cell's modulus a fifth too high. The moduli are Voigt's averages, an upper bound. Neighbours are counted within 0.4 Å of the sum of their covalent radii but not across four-membered rings, and their means are over the atoms. The mean bond length averages each kind of bond's median. The formation energy is from the elements' crystals and molecules, whose runs had their own cutoff and k-meshes, with no correction. The electrons' responses are plain r²SCAN's. The spectrum is of independent electrons on a finer mesh, with the empty bands raised by HSE06's shift. Tauc's line is fitted where α is 100,000 to 400,000 per cm. The index is at 1550 nm, from that spectrum alone. The index leaves out the defects' absorption, below the Tauc gap or under 0.25 eV in r²SCAN. A nearly gapless cell's index can be a fifth from the others'.", "check_against_measurements": {"summary": "Against measurements on chalcogenide films and glasses, this method's mean error, and its root-mean-square error in a change, were: density 3% low and 4% (32 cases, and 1 with no value); Young's modulus 14% low and 20% (32 cases); index 7% high and 11% (18 cases); dielectric constant κ 4% high and 24% (8 cases, and 2 with no value); Tauc gap 22% low and 29% (27 cases). Over amorphous materials of all sorts, they were 1% high and 2% for 50 bond lengths, and 1% high and 13% for 53 coordination numbers. Between like materials the Tauc gap did no better than predicting no change. There were too few cases to judge dielectric constant κ. No formation energy or thermal conductivity was compared.", "properties": {"density": {"bar": "met", "least_change_taken_as_resolved": "10%"}, "Young's modulus": {"bar": "missed, with an error in a change of 20%, against a bar of 13% and 44% for predicting no change", "least_change_taken_as_resolved": "22%"}, "refractive index": {"bar": "missed, with an error in a change of 11%, against a bar of 3.5% and 22% for predicting no change", "least_change_taken_as_resolved": "13%"}, "mean bond length": {"bar": "missed, with an error in a change of 2.7% among films, against a bar of 2% and 22% for predicting no change", "least_change_taken_as_resolved": "4%"}, "mean coordination number": {"bar": "missed, with an error in a change of 13% (15% among films), against a bar of 10% and 69% for predicting no change", "least_change_taken_as_resolved": "17%"}}, "failed": {"Tauc gap, between like materials": "an error in a change of 29%, against a bar of 9% and 24% for predicting no change"}}, "remarks": ["Tauc's line is fitted to the cells' mean r²SCAN spectrum of independent electrons, raised by that much, where α is 100,000 to 400,000 cm⁻¹."], "density_g_per_cm3": {"mean": 4.722, "standard_error": 0.024, "cells": 6}, "youngs_modulus_gpa": {"mean": 20.168, "standard_error": 0.797, "cells": 5}, "refractive_index": {"mean": 2.963, "standard_error": 0.032, "cells": 4}, "static_dielectric_constant": {"mean": 16.299, "standard_error": 0.397, "cells": 3}, "tauc_gap_ev": {"mean": 1.354, "standard_error": 0.061, "cells": 4}, "mean_coordination": {"mean": 2.667, "standard_error": 0.013, "cells": 6}, "mean_bond_length_angstrom": {"mean": 2.504, "standard_error": 0.001, "cells": 6}, "formation_energy_ev_per_atom": {"mean": -0.185, "standard_error": 0.003, "cells": 6}, "reuss_lower_bound_on_youngs_modulus_gpa": 16.016, "neighbours": {"Ge": {"Ge": {"number": 0.061, "median_distance_angstrom": 2.513}, "Sb": {"number": 0.144, "median_distance_angstrom": 2.754}, "Se": {"number": 3.53, "median_distance_angstrom": 2.396}}, "Sb": {"Ge": {"number": 0.176, "median_distance_angstrom": 2.754}, "Sb": {"number": 0.13, "median_distance_angstrom": 2.949}, "Se": {"number": 2.815, "median_distance_angstrom": 2.642}}, "Se": {"Ge": {"number": 1.294, "median_distance_angstrom": 2.396}, "Sb": {"number": 0.844, "median_distance_angstrom": 2.642}}}, "spectrum": {"note": "Near and below the gap it includes the defect states that so fast a quench leaves.", "photon_energy_ev": [0.4, 0.9, 1.4, 1.9, 2.4, 2.9, 3.4, 3.9, 4.4], "epsilon_2": [0.0, 0.291, 0.98, 2.539, 4.912, 7.557, 9.401, 10.089, 10.028]}, "notes_on_the_results": {"remarks": ["Cell 2 gave no response to a field. Its ε∞ was very uneven or far too large, as a level in the gap can make it, and is left out.", "Cell 4 gave no elastic constants. They came out unstable, which this method's noise can cause.", "HSE06's highest filled and lowest empty levels at Γ, which may be a defect's, lie 1.46, 1.15, 0.84, 1.23 eV apart in the cells. It puts the six levels on each side of the gap 0.42 eV further apart, on average, than r²SCAN does.", "The cells' own indices are 2.937, 2.998, 3.029, 2.887, and those cells' mean density is 4.726 g/cm³."]}, "run_times": ["melt and quench on a learned NEP in LAMMPS, and an anneal on PET-MAD-S 1.6, 6 runs (100 atoms): 854 to 956 s each on 4 vCPUs (AMD EPYC).", "r²SCAN+rVV10 relaxation in VASP, 6 runs (100 atoms): 924 to 1,416 s each on 16 vCPUs (AMD EPYC, Intel Xeon).", "r²SCAN response to a field in VASP, 4 runs (100 atoms): 1,661 to 2,506 s each on 16 vCPUs (AMD EPYC, Intel Xeon).", "r²SCAN+rVV10 force constants in VASP, 4 runs (100 atoms): 514 to 624 s each on 16 vCPUs (AMD EPYC, Intel Xeon).", "r²SCAN+rVV10 elastic constants in VASP, 5 runs (100 atoms): 620 to 1,216 s each on 16 vCPUs (AMD EPYC, Intel Xeon).", "HSE06 levels in VASP, 4 runs (100 atoms): 146 to 219 s each on 16 vCPUs (AMD EPYC, Intel Xeon).", "r²SCAN optical spectrum in VASP, 4 runs (100 atoms): 461 to 686 s each on 16 vCPUs (AMD EPYC, Intel Xeon).", "r²SCAN+rVV10 elastic constants in VASP, with no result: 977 s on 16 vCPUs (Intel Xeon)."]}